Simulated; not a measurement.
{"formula": "Y2Ni4IrGe3", "space_group": "P-4m2", "property": "relaxed structure and formation energy", "method": {"name": "r²SCAN", "program": "dft", "known_error": "On alloys and other crystals with few anions or none in our tests, it missed measured formation enthalpies by 0.05 eV per atom and volumes by 1.5% on average. Its competing phases and elements may have used any of our builds. Put on one zero, their energies agreed within 0.13 meV per atom in nine of ten, but about one magnetic run in fifty ended in another state."}, "notes": ["A learned potential took the relaxation's first steps, and DFT finished it. No distortion of lower symmetry was looked for, except any that an order of spins or orbitals brings, so the crystal may be unstable against one.", "The values with spin–orbit coupling rest on a further run, with no atom moved. All the others leave it out.", "The hull is built from a list of measured and predicted phases of these elements, in the same method. Most of those were relaxed by a learned potential and then loosely by DFT, which in a few left the potential's cell as it was.", "In our tests the cohesive energies of 22 transition metals missed by 0.4 eV per atom on average, and a compound carries its elements' errors in proportion.", "The states at the Fermi level are averaged over about 0.1 eV.", "A label such as Ni1 counts that element's sites, in the structure's order.", "The formation energy is relative to hcp Y (ferromagnetic in r²SCAN, unlike the real metal; the moments lower that metal by about 40 meV per Y atom), ferromagnetic fcc Ni, fcc Ir and diamond Ge.", "Our list of phases has no other structure of this formula, so none was compared."], "structure": {"cell": {"a": 3.972, "c": 9.99}, "sites": [["Y", "2g", 0, 0.5, 0.2499], ["Ni", "1a", 0, 0, 0], ["Ni", "1b", 0.5, 0.5, 0], ["Ni", "2g", 0, 0.5, 0.6407], ["Ir", "1c", 0.5, 0.5, 0.5], ["Ge", "1d", 0, 0, 0.5], ["Ge", "2g", 0, 0.5, 0.8727]], "relaxed_in": "r²SCAN", "before_relaxation": {"source": "a calculated one from the Alexandria database", "space_group": "P-4m2", "cell": {"a": 4.001, "c": 10.096}, "sites": [["Y", "2g", 0, 0.5, 0.2493], ["Ni", "1a", 0, 0, 0], ["Ni", "1b", 0.5, 0.5, 0], ["Ni", "2g", 0, 0.5, 0.6419], ["Ir", "1c", 0.5, 0.5, 0.5], ["Ge", "1d", 0, 0, 0.5], ["Ge", "2g", 0, 0.5, 0.8727]]}}, "values": {"formation_energy_eV_per_atom": -0.61, "energy_above_hull_meV_per_atom": 79, "cohesive_energy_eV_per_atom": 5.17, "band_gap_eV": 0.0, "states_at_fermi_level_per_eV_per_atom": 0.8, "unenhanced_sommerfeld_coefficient_mJ_per_K2_per_mol_of_atoms": 1.87, "density_g_per_cm3": 8.67, "volume_Å3_per_atom": 15.76, "magnetic_order": "none", "formation_energy_with_spin_orbit_eV_per_atom": -0.612, "band_gap_with_spin_orbit_eV": 0.0, "states_at_fermi_level_with_spin_orbit_per_eV_per_atom": 0.8, "dimensions_of_bonding": 3, "is_polar": false, "nearest_neighbours_Å": {"Ni–Ge": 2.32, "Ni–Ir": 2.43, "Y–Ni": 3.01}, "neighbours": {"Y": "8 Ni (4 at 3.01 and 4 at 3.19 Å), 6 Ge (4 at 3.06 and 2 at 3.19 Å) and 2 Ir at 3.19 Å [1 more Ge at 3.77 Å]", "Ni1 and Ni2": "4 Ge at 2.36 Å, 4 Ni at 2.81 Å and 4 Y at 3.19 Å", "Ni3": "3 Ge (1 at 2.32 and 2 at 2.43 Å), 2 Ir at 2.43 Å and 4 Y at 3.01 Å", "Ir": "4 Ni at 2.43 Å, 4 Ge at 2.81 Å and 4 Y at 3.19 Å [distorted cuboctahedron]", "Ge1": "4 Ni at 2.43 Å, 4 Ir at 2.81 Å and 4 Y at 3.19 Å [distorted cuboctahedron]", "Ge2": "5 Ni (1 at 2.32 and 4 at 2.36 Å) and 4 Y at 3.06 Å"}, "shortest_distances_of_other_pairs_Å": {"Ge–Ge": 3.79, "Y–Y": 3.97, "Ir–Ir": 3.97}, "lowest_mixture_of_other_formulas": [{"formula": "YNi3Ge2", "space_group": "C2/m", "share_of_atoms": 0.514, "formation_energy_eV_per_atom": -0.621, "structure_is_from": "Alexandria"}, {"formula": "YNi4Ge", "space_group": "Cmmm", "share_of_atoms": 0.214, "formation_energy_eV_per_atom": -0.48, "structure_is_by_analogy": true}, {"formula": "YIrGe", "space_group": "Pnma", "share_of_atoms": 0.15, "formation_energy_eV_per_atom": -1.017, "structure_is_from": "the Materials Project"}, {"formula": "Y4Ir7Ge6", "space_group": "Im-3m", "share_of_atoms": 0.121, "formation_energy_eV_per_atom": -0.942, "structure_is_by_analogy": true}], "energy_above_that_mixture_meV_per_atom": 79}, "notes_on_the_results": {"notes": ["No lower state came from starting with parallel or opposed spins."]}, "run_times": {"relaxation_and_ground_state": ["The learned potential PET-OMat, first guess at the structure, which DFT may not use (10 atoms): 11 s on 4 vCPUs (AMD EPYC).", "r²SCAN single point, 10 runs: from 13 s (10 atoms, 196 k-points, light settings) to 78 s (20 atoms, 98 k-points, spin-polarised, light settings) on 4 vCPUs, summing to 5.5 min.", "r²SCAN single point (20 atoms, 128 k-points, spin-polarised, light settings): 25 s on 16 vCPUs (AMD EPYC).", "r²SCAN relaxation (10 atoms, 256 k-points, 5 steps): 13 s on 16 vCPUs (AMD EPYC).", "r²SCAN single point with band energies (10 atoms, 294 k-points, bands at 149 k-points): 14 s on 16 vCPUs (AMD EPYC).", "r²SCAN single point with density of states (10 atoms, 150 k-points, 1,200-point k-mesh for the density of states): 31 s on 4 vCPUs (AMD EPYC).", "r²SCAN+SOC single point with density of states (10 atoms, 150 k-points, 1,200-point k-mesh for the density of states): 35 s on 16 vCPUs (AMD EPYC).", "Together these used 48 vCPU-minutes."]}}